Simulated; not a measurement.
{"material": "amorphous SiO₂/largely crystalline HfO₂ with an oxide layer of 75% Sm and 25% Al", "family": "dipole layers between amorphous silica and largely crystalline hafnia", "design": {"dopant": "Sm", "codopant": "Al", "share": 25}, "added_cations_1e14_per_cm2": {"Al": 1.81, "Sm": 5.44}, "method": "Learned potentials made this structure. NEP89 quenched the two films, and PET-MAD relaxed them, and then, with every mass set to 25 u, melted the middle of the stack at 5000 K, held it at 3200 K for 4.5 ps, cooled it to 1400 K in 9 ps and then to 100 K, and relaxed it. r²SCAN in our DFT code at 500 eV (PAW, Γ point, dipole correction) then relaxed it for up to 12 steps, towards 0.12 eV/Å. Atoms tagged 0 stayed where the potentials put them, and those tagged 2 moved as one body. The undoped stacks' and crystalline oxides' values were calculated beforehand in our DFT code, with the same PAW files. A threshold shift is the vacuum step of a blank, which is the same stack with a layer of HfO₂, less this stack's. The learned potential is poor for open 4f shells, so it melted Y in place of Sm, and only the DFT relaxation tells the two apart. There Sm is trivalent, with its 4f electrons held in the core, so their levels are left out of the gap.", "check_against_measurements": "This method missed its check: for six elements, differences between mean shifts were 0.32 V off, where 0.25 was allowed and predicting no change gives 0.44. That supports a large change's direction, and not its size. The other quantities are unchecked. Measured with Al alone, in other stacks: +40 mV for each 10¹⁴/cm² (Suarez-Segovia et al., IEEE Electron Device Letters), and +0.12 V for 0.56 nm of its oxide (Zheng et al., IEEE Transactions on Electron Devices, 2022). No measured shift was compared for Sm.", "limits": "There is no silicon channel, gate metal or fixed charge, and the layer was put at the interface by hand. The potentials have no explicit long-range electrostatics. PET-MAD's energies favour large dipoles more than r²SCAN's do, so it probably exaggerates differences between layers. The slab's free faces can set its gap. The melt's height is fixed by an assumed volume for each oxide, which the added thickness mostly repeats.", "note": "This is one small glass. Its step scatters from glass to glass by 0.6 to 1.2 V, depending on the layer, so only the mean of many is a prediction. A state's shares are as our DFT code divides it among the atoms, and another division would give other shares.", "caution": "Some of these results are doubtful; see the notes after them.", "zero_of_the_shifts": "The blank only adds HfO₂ to HfO₂, which should shift nothing, yet its vacuum step lies 0.26 ± 0.05 V from that of the stack with no layer, for an unknown cause. So the zero of these shifts is unsure by about that much, and those from the blank were mostly more negative than the measured ones.", "threshold_shift_of_all_cells_V": {"mean": -0.41, "standard_error": 0.08, "cells": 128, "mean_from_the_stack_with_no_layer": -0.145}, "r2SCAN": {"vacuum_step_hafnia_less_silica_eV": -0.943, "slab_gap_eV": 4.408, "highest_filled_state_shares": {"Si": 0.0, "O": 0.96, "Hf": 0.04, "Sm": 0.0, "Al": 0.0}, "lowest_empty_state_shares": {"Si": 0.38, "O": 0.58, "Hf": 0.02, "Sm": 0.02, "Al": 0.0}, "threshold_shift_V": -0.923, "largest_force_left_eV_per_angstrom": 0.083, "dopants": {"Al": {"effective_coordination_number": 3.9, "oxygen_bond_angstrom": 1.751, "share_of_its_oxygens_on_Si": 0.29, "share_of_its_oxygens_on_Hf": 0.43}, "Sm": {"effective_coordination_number": 6.02, "oxygen_bond_angstrom": 2.363, "share_of_its_oxygens_on_Si": 0.6, "share_of_its_oxygens_on_Hf": 0.37}}, "Si_O_Si_bridges": 41, "oxygens_on_one_Si": 14, "O_O_bonds": 0}, "structure_from_the_learned_potentials": {"cell_angstrom": [10.5, 10.5, 29.0], "elements": "Si O O O O Si O Si O O O O O O O O Si O O O O Si Si O Si Si Si Si O O O O O O O O O Si O O O Si Si O O O Si O Si Si Si Si O O Si O O O O O O O Si Si O O Si Si O Si O O O O O O O Hf O O O O O O Hf Hf Hf Hf Hf Hf Hf O O Hf Hf Hf Hf Hf Hf Hf Hf Hf Hf O O O O O Hf O O O Hf O O Hf O O O O O O O O O O O O O Hf O O Hf O O O O O Hf O O O O O Sm O O O Al O Sm O Sm O Sm O Al O O Sm O O Sm O", "tags": "00000110011001011111111110001000100000011011111001110100100101001111111022111212111212111222212111111221221221112122111222122212221122221112211211111111111111111111", "positions_angstrom": [[9.438, 1.567, 7.316], [3.667, 6.087, 7.475], [10.252, 8.343, 5.696], [7.912, 2.169, 7.469], [0.241, 3.894, 8.597], [1.618, 7.84, 11.646], [9.841, 1.638, 14.019], [0.986, 3.529, 7.224], [6.335, 0.138, 7.23], [6.941, 5.694, 11.552], [4.837, 10.308, 10.523], [3.45, 8.221, 8.999], [4.907, 9.695, 5.339], [2.507, 3.721, 12.238], [9.073, 8.654, 8.195], [2.262, 6.462, 12.191], [1.49, 5.002, 12.148], [6.998, 1.136, 11.459], [0.993, 5.029, 10.62], [4.799, 10.004, 13.063], [2.811, 8.932, 11.621], [5.534, 6.285, 11.054], [8.966, 2.871, 14.554], [0.824, 7.603, 10.204], [10.143, 4.913, 9.76], [6.342, 1.71, 7.586], [2.511, 9.424, 8.409], [1.383, 8.343, 5.899], [9.933, 7.643, 15.17], [2.467, 2.821, 7.346], [5.47, 8.047, 7.279], [5.261, 2.635, 6.77], [8.121, 3.589, 13.258], [9.355, 0.16, 6.535], [1.267, 4.969, 6.55], [10.402, 2.577, 6.46], [9.43, 6.233, 8.936], [3.481, 10.419, 5.75], [10.253, 1.352, 8.71], [1.639, 10.259, 9.463], [5.39, 6.474, 9.439], [2.72, 5.62, 6.229], [4.094, 3.678, 12.149], [9.095, 4.612, 11.009], [5.853, 1.848, 9.124], [5.186, 7.77, 11.664], [3.724, 3.512, 15.164], [7.583, 8.795, 5.95], [6.082, 9.27, 6.415], [5.664, 1.23, 10.582], [4.408, 9.225, 11.691], [9.895, 7.884, 9.388], [2.229, 6.995, 5.465], [0.094, 0.972, 11.342], [9.071, 9.065, 6.606], [2.196, 9.582, 5.18], [0.458, 2.874, 18.155], [1.453, 8.596, 7.505], [3.56, 4.339, 5.562], [9.7, 9.375, 10.303], [3.37, 10.364, 7.391], [0.527, 8.33, 12.797], [4.518, 7.212, 8.288], [3.714, 2.834, 6.249], [9.971, 3.452, 15.708], [0.469, 4.912, 13.358], [0.712, 8.379, 14.504], [8.24, 5.066, 12.362], [2.786, 2.21, 15.446], [0.14, 0.285, 9.923], [4.779, 2.352, 11.488], [3.457, 1.497, 5.319], [0.322, 9.886, 21.793], [3.826, 2.112, 22.001], [9.141, 8.232, 20.151], [2.041, 2.912, 20.24], [5.518, 2.503, 20.196], [7.325, 0.639, 23.382], [5.563, 8.061, 20.182], [7.321, 9.885, 21.795], [5.697, 8.023, 15.069], [0.562, 9.97, 14.634], [2.177, 8.195, 20.14], [5.573, 7.046, 23.813], [7.337, 7.092, 19.674], [3.824, 0.638, 23.381], [9.36, 4.353, 18.04], [7.345, 1.984, 19.529], [2.178, 9.511, 18.431], [2.073, 8.477, 22.278], [9.074, 3.23, 22.297], [9.072, 4.604, 23.767], [2.075, 1.789, 23.817], [9.206, 9.393, 18.238], [5.574, 8.476, 22.278], [0.194, 1.52, 19.665], [2.15, 4.18, 18.643], [5.65, 4.461, 17.687], [4.215, 1.121, 16.895], [3.925, 6.859, 19.602], [3.666, 1.477, 19.969], [7.323, 5.896, 23.392], [3.823, 5.896, 23.392], [3.519, 7.894, 17.937], [9.073, 7.045, 23.813], [5.572, 9.85, 23.744], [4.112, 0.041, 18.666], [2.071, 4.604, 23.766], [5.574, 3.228, 22.298], [5.934, 5.758, 16.337], [9.102, 5.774, 19.457], [2.13, 5.721, 19.959], [0.323, 5.895, 23.391], [0.719, 5.42, 17.856], [3.821, 4.636, 21.812], [0.324, 0.639, 23.381], [9.136, 2.942, 20.102], [2.627, 10.427, 16.621], [0.402, 0.224, 17.983], [0.322, 4.637, 21.811], [5.573, 4.604, 23.766], [7.324, 4.638, 21.811], [1.92, 0.423, 19.935], [0.324, 2.114, 22.002], [9.076, 9.849, 23.746], [2.072, 7.045, 23.811], [3.509, 2.553, 18.247], [3.824, 7.36, 21.996], [0.322, 7.359, 21.994], [9.074, 8.475, 22.278], [7.449, 3.574, 18.224], [1.972, 7.523, 15.045], [2.075, 3.228, 22.298], [9.074, 1.788, 23.819], [7.323, 7.359, 21.995], [7.325, 2.114, 22.003], [4.944, 3.134, 16.211], [3.765, 5.272, 18.043], [0.396, 6.85, 19.666], [5.576, 1.789, 23.82], [2.074, 9.851, 23.746], [5.877, 5.727, 19.298], [8.826, 0.508, 19.46], [3.819, 9.884, 21.793], [0.77, 1.202, 15.912], [7.621, 2.249, 15.289], [8.569, 10.32, 16.602], [4.598, 3.431, 13.722], [5.919, 9.541, 14.322], [8.855, 5.533, 16.584], [3.965, 6.928, 15.978], [5.64, 0.426, 15.483], [0.402, 5.595, 15.391], [2.969, 4.913, 15.37], [7.73, 7.009, 15.523], [8.416, 6.101, 13.572], [7.226, 0.854, 16.324], [4.549, 5.073, 11.516], [0.432, 8.206, 18.191], [9.552, 10.343, 12.823], [7.469, 10.194, 13.785], [6.415, 1.221, 17.852], [6.378, 1.738, 13.407], [7.715, 7.972, 17.937]]}, "structure_after_r2SCAN": {"cell_angstrom": [10.5, 10.5, 29.0], "elements": "Si O O O O Si O Si O O O O O O O O Si O O O O Si Si O Si Si Si Si O O O O O O O O O Si O O O Si Si O O O Si O Si Si Si Si O O Si O O O O O O O Si Si O O Si Si O Si O O O O O O O Hf O O O O O O Hf Hf Hf Hf Hf Hf Hf O O Hf Hf Hf Hf Hf Hf Hf Hf Hf Hf O O O O O Hf O O O Hf O O Hf O O O O O O O O O O O O O Hf O O Hf O O O O O Hf O O O O O Sm O O O Al O Sm O Sm O Sm O Al O O Sm O O Sm O", "tags": "00000110011001011111111110001000100000011011111001110100100101001111111022111212111212111222212111111221221221112122111222122212221122221112211211111111111111111111", "positions_angstrom": [[9.438, 1.567, 7.316], [3.667, 6.087, 7.475], [10.252, 8.343, 5.696], [7.912, 2.169, 7.469], [0.241, 3.894, 8.597], [1.662, 7.757, 11.57], [9.832, 1.661, 13.89], [0.986, 3.529, 7.224], [6.335, 0.138, 7.23], [6.92, 5.658, 11.577], [4.879, 10.219, 10.445], [3.45, 8.221, 8.999], [4.907, 9.695, 5.339], [2.51, 3.623, 12.001], [9.073, 8.654, 8.195], [2.303, 6.373, 12.121], [1.513, 4.919, 12.03], [7.036, 1.065, 11.38], [0.966, 5.081, 10.541], [4.794, 9.99, 12.986], [2.838, 8.865, 11.568], [5.549, 6.242, 10.99], [9.019, 2.902, 14.471], [0.872, 7.594, 10.125], [10.114, 4.906, 9.716], [6.342, 1.71, 7.586], [2.511, 9.424, 8.409], [1.383, 8.343, 5.899], [10.041, 7.794, 15.088], [2.467, 2.821, 7.346], [5.47, 8.047, 7.279], [5.261, 2.635, 6.77], [8.133, 3.647, 13.221], [9.355, 0.16, 6.535], [1.267, 4.969, 6.55], [10.402, 2.577, 6.46], [9.43, 6.233, 8.936], [3.481, 10.419, 5.75], [10.253, 1.352, 8.71], [1.68, 10.287, 9.456], [5.46, 6.491, 9.386], [2.72, 5.62, 6.229], [4.093, 3.627, 11.973], [9.056, 4.55, 10.919], [5.84, 1.837, 9.106], [5.193, 7.709, 11.634], [3.795, 3.513, 15.022], [7.583, 8.795, 5.95], [6.082, 9.27, 6.415], [5.687, 1.146, 10.532], [4.426, 9.172, 11.637], [9.926, 7.883, 9.363], [2.229, 6.995, 5.465], [0.148, 1.044, 11.292], [9.071, 9.065, 6.606], [2.196, 9.582, 5.18], [0.638, 2.924, 17.98], [1.453, 8.596, 7.505], [3.56, 4.339, 5.562], [9.77, 9.386, 10.274], [3.37, 10.364, 7.391], [0.562, 8.24, 12.69], [4.518, 7.212, 8.288], [3.714, 2.834, 6.249], [10.03, 3.465, 15.617], [0.503, 4.731, 13.225], [0.829, 8.44, 14.364], [8.288, 5.071, 12.291], [2.932, 2.167, 15.249], [0.188, 0.313, 9.907], [4.788, 2.262, 11.425], [3.457, 1.497, 5.319], [0.506, 10.04, 21.583], [4.01, 2.266, 21.791], [9.314, 8.352, 19.952], [2.242, 3.044, 20.047], [5.687, 2.656, 19.987], [7.509, 0.794, 23.172], [5.746, 8.147, 19.995], [7.504, 10.04, 21.585], [5.734, 8.052, 14.958], [0.754, 10.028, 14.401], [2.324, 8.29, 19.978], [5.756, 7.201, 23.603], [7.517, 7.176, 19.493], [4.008, 0.792, 23.17], [9.512, 4.405, 17.926], [7.517, 2.055, 19.375], [2.356, 9.586, 18.309], [2.257, 8.631, 22.068], [9.257, 3.384, 22.087], [9.255, 4.758, 23.557], [2.258, 1.944, 23.607], [9.397, 9.462, 18.081], [5.757, 8.631, 22.067], [0.371, 1.6, 19.513], [2.322, 4.265, 18.438], [5.817, 4.459, 17.506], [4.324, 1.137, 16.729], [4.133, 6.907, 19.456], [3.85, 1.587, 19.785], [7.506, 6.05, 23.182], [4.006, 6.051, 23.181], [3.687, 7.96, 17.84], [9.256, 7.2, 23.603], [5.755, 10.005, 23.534], [4.275, 0.114, 18.515], [2.255, 4.758, 23.556], [5.758, 3.383, 22.088], [6.083, 5.705, 16.124], [9.26, 5.872, 19.31], [2.315, 5.81, 19.759], [0.506, 6.05, 23.18], [0.854, 5.486, 17.726], [4.005, 4.791, 21.602], [0.508, 0.794, 23.171], [9.318, 3.051, 19.908], [2.778, 10.417, 16.466], [0.584, 0.261, 17.889], [0.506, 4.792, 21.601], [5.756, 4.759, 23.556], [7.507, 4.793, 21.601], [2.112, 0.551, 19.786], [0.507, 2.269, 21.792], [9.26, 10.003, 23.536], [2.256, 7.2, 23.601], [3.665, 2.622, 18.04], [4.007, 7.514, 21.786], [0.506, 7.514, 21.784], [9.257, 8.63, 22.068], [7.615, 3.615, 18.054], [2.069, 7.553, 14.868], [2.259, 3.383, 22.087], [9.258, 1.943, 23.609], [7.506, 7.514, 21.785], [7.509, 2.268, 21.793], [5.067, 3.157, 16.002], [3.96, 5.332, 17.877], [0.578, 6.922, 19.49], [5.76, 1.943, 23.61], [2.258, 10.006, 23.536], [6.071, 5.822, 19.06], [9.007, 0.604, 19.289], [4.002, 10.039, 21.583], [0.832, 1.271, 15.768], [7.697, 2.286, 15.234], [8.79, 10.435, 16.445], [4.597, 3.538, 13.552], [5.935, 9.556, 14.221], [8.969, 5.587, 16.487], [4.039, 6.926, 15.876], [5.761, 0.436, 15.389], [0.485, 5.645, 15.237], [2.963, 4.85, 15.314], [7.826, 7.123, 15.391], [8.63, 6.163, 13.403], [7.36, 0.863, 16.224], [4.546, 4.995, 11.283], [0.611, 8.255, 18.005], [9.551, 10.276, 12.702], [7.492, 10.134, 13.709], [6.575, 1.251, 17.744], [6.4, 1.808, 13.355], [7.876, 8.07, 17.76]]}, "notes_on_the_results": {"known_limit": "Where our DFT code holds a lanthanide's 4f shell in the core, it uses pslibrary's PAW files with an added f projector. That projector was set by agreement with VASP, so a repeat in VASP isn't wholly independent. "}, "run_times": ["melt and quench of 2 cells with the learned potential PET-MAD, 64 runs (164 atoms): 2,030 to 4,439 s each on 4 vCPUs (AMD EPYC, Intel Xeon).", "r²SCAN relaxation in our DFT code, 128 runs (164 atoms): 111 to 1,265 s each on 16 vCPUs (AMD EPYC, Intel Xeon).", "HSE06 single point in our DFT code, 4 runs (164 atoms): 467 to 897 s each on 16 vCPUs (AMD EPYC, Intel Xeon)."]}